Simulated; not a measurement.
{"formula": "Li7OsO6", "space_group": "P1", "property": "magnetic ground state among collinear orders", "method": {"name": "r²SCAN", "program": "dft", "known_error": "On insulators without a U in our tests, it told rightly whether a magnet has a net moment or is an antiferromagnet in 124 of 135, missed measured ordered moments by 0.4 μB on average, and gave an order to 9 of 22 that really have none. Its competing phases and elements may have used any of our builds. Put on one zero, their energies agreed within 0.13 meV per atom in nine of ten, but about one magnetic run in fifty ended in another state."}, "notes": ["The moments are spins alone, and a site's is that within a sphere whose radius is about 0.4 of its atom's shortest bond. That holds only a third to three quarters of a 4d or 5d ion's spin.", "A label such as O1 counts that element's sites, in the structure's order.", "The values with spin–orbit coupling rest on a further run, with no atom moved and the spins started along c. All the others leave it out.", "With spin–orbit coupling a gap in r²SCAN is usually too narrow, so it needn't be nearer the real one than the gap without.", "The magnetic orders were compared without spin–orbit coupling, which is strong on Os, and can change which is lowest."], "caution": "Some of these results are doubtful; see the notes after them.", "values": {"magnetic_order": "antiferromagnetic", "kind_of_order_is_decided_in_this_method": true, "net_moment_μB_per_formula_unit": 0.0, "site_moments_μB": {"Os": [1.39, -1.39], "O1": [0.1, -0.1], "O2": [0.12, -0.12], "O3": [0.11, -0.11], "O4": [0.1, -0.1], "O5": [0.13, -0.13], "O6": [0.11, -0.11]}, "with_spin_orbit": {"sizes_of_spin_moments_μB": {"Os": 1.35}}, "without_it_on_the_same_k_points": {"sizes_of_spin_moments_μB": {"Os": 1.39}}, "list_of_orders": [{"order": "the ground state's order (spins opposed in all of the Os–Os pairs at 5.28 Å, half at 5.37 Å, none at 5.77 Å and all at 5.88 Å)", "energy_meV_per_magnetic_atom": -12.5}, {"order": "spins opposed in all of the Os–Os pairs at 5.28 Å, half at 5.37 Å, all at 5.77 Å and none at 5.88 Å", "energy_meV_per_magnetic_atom": -12.4}, {"order": "spins opposed in all of the Os–Os pairs at 5.28 Å, half at 5.37 Å, all at 5.77 Å and half at 5.88 Å", "energy_meV_per_magnetic_atom": -12.0}, {"order": "spins opposed in none of the Os–Os pairs at 5.28 Å, all at 5.37 Å, all at 5.77 Å and half at 5.88 Å", "energy_meV_per_magnetic_atom": -11.1}, {"order": "parallel spins", "energy_meV_per_magnetic_atom": 0}]}, "structure": {"cell": {"a": 5.28, "b": 5.368, "c": 5.767, "alpha": 90.95, "beta": 115.86, "gamma": 119.41}, "sites": [["Li", "1a", 0, 0, 0], ["Li", "1a", 0.04, 0.8528, 0.4264], ["Li", "1a", 0.1495, 0.2544, 0.7283], ["Li", "1a", 0.4512, 0.7512, 0.01], ["Li", "1a", 0.5921, 0.1297, 0.3782], ["Li", "1a", 0.6836, 0.3518, 0.0047], ["Li", "1a", 0.8959, 0.5978, 0.7419], ["Os", "1a", 0.3036, 0.5039, 0.3846], ["O", "1a", 0.1412, 0.7271, 0.1428], ["O", "1a", 0.1566, 0.5846, 0.6199], ["O", "1a", 0.4159, 0.3953, 0.1248], ["O", "1a", 0.4509, 0.2766, 0.6116], ["O", "1a", 0.768, 0.8648, 0.6053], ["O", "1a", 0.8484, 0.1288, 0.1793]], "relaxed_in": "r²SCAN", "starting_structure": "a calculated one from the Materials Project"}, "ground_state": {"method": "r²SCAN", "program": "dft", "energy_above_hull_meV_per_atom": 2}, "notes_on_the_results": {"notes": ["By their coarse meshes of k-points, the list's energies can be several meV off.", "Spins are opposed in all of the Os–Os pairs at 5.28 Å and in half at 5.37 Å. The spins form alternating (100) layers, 4.0 Å apart.", "This is the lowest state found from nine collinear starts. The list's distances and energies, per Os, are from rougher runs with fewer k-points, on the structure relaxed from parallel spins. With the full k-points, and relaxed only where that promised a gain, this state lies 12.5 meV per Os below parallel spins. Relaxing this order promised next to no gain, so its structure is the one to which the parallel start relaxed. The list leaves out further states, from −9.7 up.", "Without a U, the gap in r²SCAN of a compound with moments on an open d shell can be several times too narrow."]}}